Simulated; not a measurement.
{"formula": "BeInF5", "space_group": "C2/c", "property": "refractive index and optical absorption", "method": {"name": "r²SCAN by independent particles, moved to HSE06's gap, without excitons, local fields, phonons or spin–orbit coupling", "program": "dft", "known_error": "In our tests on 54 crystals with direct gaps over 1.2 eV, it missed the refractive index measured below the gap by 3% on average, while Abbe numbers were about a quarter too high, and absorption near the edge was often only half the measured."}, "notes": ["The onsets rest on HSE06's gap, which is too narrow in such halides, and leave out excitons, which lower a real edge and so take back part of that error. In our tests on five, that gap lay from 1.5 eV under the measured edge of absorption to 0.3 above it.", "The remaining notes are on the crystal's structure and ground state.", "The gap of a halide in r²SCAN is typically 25 to 35% too narrow, by our tests."], "values": {"refractive_index_at_long_wavelengths": 1.4, "electronic_permittivity": 1.96, "refractive_index_at_589_nm": 1.41, "birefringence_at_long_wavelengths": 0.005, "birefringence_at_589_nm": 0.006, "abbe_number": 96, "onset_of_direct_absorption_at_1_per_μm_eV": 8.11, "onset_above_band_gap_eV": 0.52, "onset_of_direct_absorption_at_10_per_μm_eV": 8.37, "direct_absorption_at_589_nm_per_μm": 0, "efficiency_of_an_ideal_solar_cell_0.5_μm_thick_by_direct_absorption_percent": 0.0}, "structure": {"cell": {"a": 7.79, "b": 7.226, "c": 7.664, "beta": 118.93}, "sites": [["Be", "4e", 0, 0.1451, 0.25], ["In", "4c", 0.25, 0.25, 0], ["F", "4e", 0, 0.6599, 0.25], ["F", "8f", 0.106, 0.2678, 0.1668], ["F", "8f", 0.1519, 0.0205, 0.4209]], "relaxed_in": "r²SCAN", "starting_structure": "a calculated one from the Alexandria database"}, "ground_state": {"method": "r²SCAN", "program": "dft", "energy_above_hull_meV_per_atom": 12, "magnetic_order": "none"}, "notes_on_the_results": {"notes": ["Every transition is moved up by 1.44 eV, which makes the least direct gap 7.59 eV, as in HSE06. That is also its band gap.", "The transition across r²SCAN's least direct gap, at Γ, is forbidden or nearly so: its Kane energy 2|p|²/m is under 0.01 eV. The first transition at that point whose mean Kane energy is 1 eV or more lies 0.51 eV higher.", "Direct absorption that is under 1 per μm, but can still matter in a thick piece, begins at the least direct gap of 7.59 eV.", "Some polarisation reaches 1 per μm at 8.09 eV, and at 8.17 eV all of them do, a spread of 0.08 eV. The first polarisation lies along b and the last at 27° from a, 90° apart.", "Up to 15 eV, the mean ε₂, smoothed by 0.1 eV, has peaks of 0.95 at 9.5 eV, 0.83 at 11.4 eV, 1.5 at 13.3 eV and 1.3 at 14.7 eV."]}, "run_times": {"this_property": ["HSE06 single point with band energies (14 atoms, 45 k-points, bands at 6 k-points): 17 s on 16 vCPUs (Intel Xeon).", "r²SCAN single point with independent-particle optics (14 atoms, 96 k-points, 48-point k-mesh for the optics, 95 bands, k·p interpolation between the k-points): 67 s on 4 vCPUs (Intel Xeon).", "r²SCAN single point with independent-particle optics (14 atoms, 96 k-points, 1 k-point for the optics, 29 empty bands): 22 s on 4 vCPUs (Intel Xeon).", "Together these used 10 vCPU-minutes."]}}